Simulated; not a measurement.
{"formula": "In3AlSb4", "space_group": "P-43m", "property": "point defect", "of": {"defect": "In vacancy"}, "method": {"name": "HSE06 supercell at one k-point, with the atoms held where r²SCAN+rVV10 left them after a search in PBEsol, and corrected for its size", "program": "VASP 6.6.1, with our DFT code for the band gap and the permittivities, and pydefect 0.10.1 for the correction", "known_error": "This sort of defect wasn't checked systematically, but donors' levels deeper than 0.1 eV were 0.3 eV from measured ones on average, and anion vacancies' 0.5 eV."}, "notes": ["The remaining notes are on the crystal's structure and ground state.", "Without spin–orbit coupling, a narrow gap in r²SCAN+rVV10 of a compound of Sb, Te, Hg or Tl can be too wide as well as too narrow.", "With spin–orbit coupling a gap in r²SCAN+rVV10 is usually too narrow, so it needn't be nearer the real one than the gap without."], "caution": "Some of these results are doubtful; see the notes after them.", "structure": {"cell": {"a": 6.427}, "sites": [["In", "3c", 0, 0.5, 0.5], ["Al", "1a", 0, 0, 0], ["Sb", "4e", 0.2415, 0.2415, 0.2415]], "relaxed_in": "r²SCAN+rVV10", "starting_structure": "an ordered model of a disordered alloy, made by putting other elements into a structure from the Materials Project or the Crystallography Open Database and relaxing it with the learned potential PET-OMat"}, "values": {"host_band_gap_eV": 0.84, "stable_charges": [3, 1, -2, -3], "transition_levels": [{"charges": "+3/+1", "above_valence_band_eV": 0.08, "below_conduction_band_eV": 0.75}, {"charges": "+1/-2", "above_valence_band_eV": 0.48, "below_conduction_band_eV": 0.36}, {"charges": "-2/-3", "above_valence_band_eV": 0.56, "below_conduction_band_eV": 0.28}]}, "ground_state": {"method": "r²SCAN+rVV10", "program": "our DFT code", "energy_above_hull_meV_per_atom": 6, "magnetic_order": "none"}, "notes_on_the_results": {"notes": ["Charges from +3 to −3 were calculated, in a supercell of 48 atoms whose images lie 11.1 Å apart. There, at one mean-value k-point, away from Γ, VASP relaxed about 34 defect structures with PBEsol, and then, with r²SCAN+rVV10, the best at each charge that the defect held. A relaxation stops, often at its first step in the second functional, once it is predicted to gain under 4 meV more in the first or 8 meV in the second, and that gain is counted. One that runs out of steps may have up to 50 meV left. The size correction (after Kumagai and Oba) uses a static permittivity of 15.2.", "VASP then ran HSE06 on seven of the defect's structures and on the perfect cell, with the atoms held. Those are the states that were stable in r²SCAN or might become so, and the hybrid hasn't tested any other charge. The valence-band top is the perfect cell's highest level, moved by r²SCAN's step from its k-point to the true top, and the gap of 0.8 eV is HSE06's by our DFT code. These values leave out spin–orbit coupling, which narrows the ground state's gap by 0.21 eV.", "A hybrid can put a charge's structures and spins in another order than r²SCAN+rVV10 does, and tends to favour bonds between anions. So any other one that r²SCAN+rVV10 had relaxed was to be repeated too, if by r²SCAN+rVV10's differences of energy it would come within 0.2 eV of being stable in HSE06, or within 0.8 eV where it has more such bonds than r²SCAN+rVV10's choice. That added two runs, at a charge of −1, but none of them changes the stable states.", "As the Fermi level rises through the gap, the defect's charge goes from +3 to +1, then −2, then −3. (+3/+1) lies 0.08 eV above the valence-band top and 0.75 eV below the conduction-band bottom. It takes more than one electron at once (negative U), and there the charge +2 lies 0.22 eV higher. (+1/−2) lies 0.48 eV above the valence-band top and 0.36 eV below the conduction-band bottom. It takes more than one electron at once (negative U), and there the charge 0 lies 0.36 eV higher by a hydrogen-like estimate and −1 lies 0.11 eV higher. (−2/−3) lies 0.56 eV above the valence-band top and 0.28 eV below the conduction-band bottom.", "Counting from the valence-band top, the study from r²SCAN+rVV10's energies, in the same gap, has (+1/−2) at 0.36 eV; (−2/−3) at 0.39 eV. Not all of that study's levels are settled.", "At a charge of −3, its 4 nearest Sb (at first 2.82 Å away) move about 0.4 Å inwards. At a charge of −2, with one unpaired electron and 47% of the atoms' spin on two Sb, its 4 nearest Sb (at first 2.82 Å away) move about 0.4 Å inwards. At a charge of +1, one Sb atom nearby moves 2.5 Å, into the empty site, and then has 3 Sb at 2.88 Å. At a charge of +3, one Sb atom nearby moves 2.5 Å, into the empty site, and then has 3 Sb at 2.86 Å.", "At a charge of −1 or above, the vacancy's holes can bond the anions around it in many ways. So further starting structures brought those anions together, or moved one towards the empty site. The most promising new structures, if any, were also relaxed in r²SCAN+rVV10, and count where it finds them clearly lower. A still lower one isn't ruled out. That near the valence-band top, and at so high a charge, (+3/+1) may not lie in the gap at all, given the error of the correction for the cell's size. That near the conduction-band bottom, and at so high a charge, (−2/−3) may not lie in the gap at all, given the error of the correction for the cell's size.", "At a charge of +1 and +3 it has in effect become Sb on In's site beside a vacancy of Sb. No barrier to that change was calculated, so a plain vacancy may persist, with other levels. Only the nearest neighbours are listed, so longer bonds may be left out.", "The remaining notes are on the crystal's structure and ground state.", "Another structure of this formula, one built by analogy with a form of In₃GaSb₄, in space group I-42m, lies 5 meV per atom below the crystal."]}, "run_times": {"this_property": ["Our DFT code, r²SCAN single point, 2 runs (8 atoms): 11 s (32 k-points) and 18 s (128 k-points) on 4 vCPUs (Intel Xeon).", "Our DFT code, r²SCAN single point with band energies, 3 runs (8 atoms, 5×5×5 k-mesh): from 14 s (bands at 4 k-points) to 20 s (bands at 36 k-points) on 4 vCPUs (Intel Xeon), summing to 49 s.", "Our DFT code, HSE06 single point with band energies (8 atoms, 54 k-points, bands at 2 k-points): 29 s on 16 vCPUs (AMD EPYC).", "Our DFT code, r²SCAN DFPT Γ-point phonons, permittivity and Born charges with their ground state (8 atoms, 128 k-points, further k-points of its own for the field's response): 39 s on 16 vCPUs (AMD EPYC).", "pydefect, finite-size charge corrections, 47 runs: 2 to 5 s each on 4 vCPUs, summing to 2.1 min.", "Its runs, timed or not, include those on the perfect crystal, and the semilocal search for the defect's structures."]}}